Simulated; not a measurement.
{"formula": "Ta2WBe2", "space_group": "P4/mbm", "property": "orbital make-up of the electronic states", "method": {"name": "r²SCAN, with Löwdin's projections of the states", "program": "our DFT code", "known_error": "In our tests on 61 crystals, our DFT code and VASP agreed within 0.05 eV on a centre and 1 point on a share nine times in ten, but another choice of orbitals often changes a share by 10 to 60% of itself, and typically moves a centre by 0.1 eV, or by 0.3 for an early metal's d and 0.7 for a metal's p."}, "notes": ["Our DFT code projects the states on free atoms' orbitals, made orthogonal by Löwdin's method, and our own script averages over energy, so counts and shares are approximate.", "A shell's centre is the mean energy of the middle 80% of its filled states, over all its element's atoms, and its marks are the means around their 10% and 90% points. Its count includes its share of the bonds, so a formally empty shell has one too.", "Energies are from the Fermi level, and states are counted down to −17 eV. A shell may have gaps between its marks, so its centre is a mean and needn't be a level. Weight in a distant band can pull a mark far out, and the centre too.", "Densities of states are of both spins, and are converged to about 5%, except beside narrow peaks and in dips. Those at the Fermi level are averaged over about 0.1 eV, so beside a steep edge they take in its tail.", "The rest of the states lies in shells that aren't named, such as most elements' outer s, or in no orbital, as between the atoms. Most metals' empty p shells aren't projected on, so their neighbours' counts and shares take in part of that weight.", "These states are calculated without spin–orbit coupling, which would split Ta 5d and W 5d."], "structure": {"cell": {"a": 6.378, "c": 3.308}, "sites": [["Ta", "4g", 0.1799, 0.6799, 0], ["W", "2b", 0, 0, 0.5], ["Be", "4h", 0.3838, 0.8838, 0.5]], "relaxed_in": "r²SCAN", "starting_structure": "a calculated one from the Open Quantum Materials Database"}, "values": {"filled_shells": {"Ta 5d": {"electrons_per_atom": 3.9, "centre_eV": -1.86, "lower_mark_eV": -4.4, "upper_mark_eV": -0.5}, "W 5d": {"electrons_per_atom": 4.8, "centre_eV": -1.9, "lower_mark_eV": -4.1, "upper_mark_eV": -0.6}}, "states_at_the_fermi_level_per_eV_per_atom": 0.4, "mean_states_per_eV_per_atom_in_ranges_from_the_fermi_level": {"−1.5 to 0 eV": 1.11, "−0.3 to 0 eV": 0.48, "0 to 0.3 eV": 0.35, "0 to 1.5 eV": 0.27}, "shares_at_the_fermi_level_percent": {"Ta 5d": 47, "W 5d": 27, "the rest": 26}, "states_at_the_fermi_level_per_eV_per_atom_of_its_element": {"Ta 5d": 0.46, "W 5d": 0.55}}, "ground_state": {"method": "r²SCAN", "program": "our DFT code", "energy_above_hull_meV_per_atom": 0, "magnetic_order": "none"}, "notes_on_the_results": {"notes": ["Within 1.5 eV of the Fermi level the density of states, per eV and atom and averaged over about 0.1 eV, is highest (1.56) at −1.20 eV. It stays above half of that from −1.83 to −0.38 eV, which reaches beyond those 1.5 eV. Within 1.5 eV of the Fermi level it is lowest (0.19) at the upper end of that range."]}, "run_times": {"this_property": ["Our DFT code, r²SCAN single point with density of states (10 atoms, 396 k-points, 2,420-point k-mesh for the density of states): 15 s on 16 vCPUs (Intel Xeon)."]}}